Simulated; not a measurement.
{"formula": "TiO2", "space_group": "C2/m", "property": "point defect", "of": {"defect": "interstitial Ti"}, "method": {"name": "HSE06 supercell at one k-point, with the atoms held where r²SCAN left them after a search in PBEsol, and corrected for its size", "program": "VASP 6.6.1, with our DFT code for the band gap and the permittivities, and pydefect 0.10.1 for the correction", "known_error": "This sort of defect wasn't checked systematically, but donors' levels deeper than 0.1 eV were 0.3 eV from measured ones on average, and anion vacancies' 0.5 eV."}, "notes": ["Charges from +5 to +2 were calculated, in a supercell of 96 atoms whose images lie 9.9 Å apart. There, at one mean-value k-point, away from Γ, VASP relaxed nine defect structures with PBEsol, and then, with r²SCAN, the best at each charge that the defect held. A relaxation stops, often at its first step in the second functional, once it is predicted to gain under 4 meV more in the first or 8 meV in the second, and that gain is counted. One that runs out of steps may have up to 50 meV left. The size correction (after Kumagai and Oba) uses a static permittivity of 26 to 32 by axis.", "Each charge's spin was chosen in PBEsol, at a k-point that splits degenerate levels, so a higher one may be the true one. Only its likeliest places were calculated, so a lower one may have been missed. Only the nearest neighbours are listed, so longer bonds may be left out.", "In such a compound of Ti, HSE06's gap may be too wide as well as too narrow, and the levels' depths err with it.", "The remaining notes are on the crystal's structure and ground state.", "In a wide-gap oxide of Ti, V, Nb, Ta, Mo or W, the gap in r²SCAN is typically 0 to 15% below the measured edge of absorption, by our tests."], "caution": "Some of these results are doubtful; see the notes after them.", "values": {"host_band_gap_eV": 4.38, "stable_charges": null, "transition_levels": [{"charges": "+5/+4", "above_valence_band_eV": null, "below_conduction_band_eV": null}, {"charges": "+4/+3", "above_valence_band_eV": 2.7, "below_conduction_band_eV": 1.68}, {"charges": "+3/+2", "above_valence_band_eV": 3.6, "below_conduction_band_eV": 0.77}, {"charges": "+2/+1", "above_valence_band_eV": null, "below_conduction_band_eV": null}, {"charges": "+1/0", "above_valence_band_eV": null, "below_conduction_band_eV": null}]}, "structure": {"cell": {"a": 12.187, "b": 3.733, "c": 6.561, "beta": 107.01}, "sites": [["Ti", "4i", 0.1007, 0, 0.2097], ["Ti", "4i", 0.1944, 0, 0.7827], ["O", "4i", 0.0583, 0, 0.8705], ["O", "4i", 0.133, 0, 0.5036], ["O", "4i", 0.264, 0, 0.1531], ["O", "4i", 0.3615, 0, 0.7942]], "relaxed_in": "r²SCAN", "starting_structure": "a calculated one from the Materials Project"}, "ground_state": {"method": "r²SCAN", "program": "our DFT code", "energy_above_hull_meV_per_atom": 0, "magnetic_order": "none"}, "notes_on_the_results": {"notes": ["VASP then ran HSE06 on four of the defect's structures and on the perfect cell, with the atoms held. Those are the states that were stable in r²SCAN or might become so, and the hybrid hasn't tested any other charge. The valence-band top is the perfect cell's highest level, moved by r²SCAN's step from its k-point to the true top, and the gap of 4.4 eV is HSE06's by our DFT code.", "The study in r²SCAN has these doubts. At a charge of +5, but for the move of the valence-band top to HSE06's, holes are bound hardly more deeply than in the perfect crystal, if at all, and may lie on the host. So that charge isn't counted. Whether a charge more positive than +4 is stable isn't known, since that turns on an energy that this method can't give. Whether a charge more negative than +1 is stable isn't known, since that turns on an energy that this method can't give. The hybrid ran only on its structures, so a level beside a charge of +5 isn't settled here either.", "As the Fermi level rises through the gap, the defect's charge seems to go from +5 to +4, then +3, then +2, then +1, then 0. (+5/+4) isn't settled, and came out 0.65 eV above the valence-band top and 3.72 eV below the conduction-band bottom. (+4/+3) lies 2.70 eV above the valence-band top and 1.68 eV below the conduction-band bottom. (+3/+2) lies 3.60 eV above the valence-band top and 0.77 eV below the conduction-band bottom. (+2/+1) isn't settled: at a charge of +1, a further electron may well be held like the one before it, but this method can't show by how much. (+1/0) isn't settled: at a charge of +1, a further electron may well be held like the one before it, but this method can't show by how much. It isn't known whether the defect can turn negative.", "Counting from the valence-band top, the study from r²SCAN's energies, in the same gap, has (+5/+4) at 0.62 eV; (+4/+3) at 2.93 eV; (+3/+2) at 3.46 eV; (+2/+1) not settled; (+1/0) not settled. Not all of that study's levels are settled.", "At a charge of +4, it has 6 O at 2.01 to 2.11 Å. At a charge of +3, with one unpaired electron and 85% of the atoms' spin on one Ti, it has 6 O at 2.08 to 2.20 Å. At a charge of +5, with one unpaired electron and 66% of the atoms' spin on one O, it has 6 O at 2.01 to 2.10 Å. At a charge of +2, with two unpaired electrons and 62% of the atoms' spin on one Ti, it has 5 O at 1.99 to 2.22 Å.", "Where Ti has a partly filled d or f shell, its levels are less sure, since its structures and spins are r²SCAN's, and a hybrid too can misplace such a shell. At a charge of +5 the correction for the cell's size is 1.9 eV. It takes the charge as a point, and hasn't been tested here at so high a charge, so what rests on that state is less sure than usual.", "Another form of this crystal is 2 meV per atom lower, so this one may be unstable to a distortion that this supercell can't hold."]}, "run_times": {"this_property": ["Our DFT code, r²SCAN single point (12 atoms, 72 k-points): 7 s on 4 vCPUs (AMD EPYC).", "Our DFT code, HSE06 single point with band energies (12 atoms, 36 k-points, bands at 6 k-points): 52 s on 16 vCPUs (AMD EPYC).", "Our DFT code, r²SCAN single point with band energies (12 atoms, 135 k-points, bands at 4 k-points): 7 s on 4 vCPUs (AMD EPYC).", "Our DFT code, r²SCAN DFPT Γ-point phonons, permittivity and Born charges with their ground state (12 atoms, 72 k-points, further k-points of its own for the field's response): 17 s on 16 vCPUs (AMD EPYC).", "pydefect, finite-size charge corrections, 17 runs: 2 to 4 s each on 4 vCPUs (Intel Xeon), summing to 40 s.", "Its runs, timed or not, include those on the perfect crystal, and the semilocal search for the defect's structures."]}}